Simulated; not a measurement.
{"formula": "ScAlO3", "space_group": "Pnma", "property": "point defect", "of": {"defect": "interstitial O"}, "method": {"name": "r²SCAN supercell at one k-point, searched from several starting structures in PBEsol, corrected for its size, and set against HSE06's band edges", "program": "VASP 6.6.1, with our DFT code for the band edges and the permittivity, and pydefect 0.10.1 for the correction", "known_error": "This sort of defect wasn't checked systematically, but donors' levels deeper than 0.1 eV were 0.4 eV from measured ones on average, and anion vacancies' 0.6 eV; formation energies were 0.5 eV off for Schottky and Frenkel pairs, nearly all in halides, and a like calculation of neutral oxygen vacancies was 0.8 eV off."}, "notes": ["Charges from +2 to −2 were calculated, in a supercell of 80 atoms whose images lie 9.9 Å apart. There, at one mean-value k-point, away from Γ, VASP relaxed 16 defect structures with PBEsol, and then, with r²SCAN, the best at each charge that the defect held. A relaxation stops, often at its first step in the second functional, once it is predicted to gain under 4 meV more in the first or 8 meV in the second, and that gain is counted. One that runs out of steps may have up to 50 meV left. The size correction (after Kumagai and Oba) uses a static permittivity of 16 to 20 by axis.", "Each charge's spin was chosen in PBEsol, at a k-point that splits degenerate levels, so a higher one may be the true one. Only its likeliest places were calculated, so a lower one may have been missed. Only the nearest neighbours are listed, so longer bonds may be left out. HSE06 often makes so wide a gap too narrow, by a few tenths of an eV or, in the widest, by over 2 eV, so levels may lie further from one edge or both than is given, and one just inside the true gap may be missed. The edges' error also passes into the formation energies of charged states, and of those with a shallow or localised carrier.", "The remaining notes are on the crystal's structure and ground state.", "The gap in r²SCAN is typically 20 to 30% too narrow, by our tests."], "caution": "Some of these results are doubtful; see the notes after them.", "structure": {"cell": {"a": 5.223, "b": 7.211, "c": 4.929}, "sites": [["Sc", "4c", 0.0695, 0.25, 0.4784], ["Al", "4a", 0, 0, 0], ["O", "4c", 0.4555, 0.25, 0.6208], ["O", "8d", 0.1947, 0.5617, 0.6915]], "relaxed_in": "r²SCAN", "starting_structure": "a measured one from the Crystallography Open Database"}, "values": {"host_band_gap_eV": 6.57, "stable_charges": [1, 0, -2], "further_charges_may_be_stable": true, "transition_levels": [{"charges": "+1/0", "above_valence_band_eV": 1.08, "below_conduction_band_eV": 5.49}, {"charges": "0/-2", "above_valence_band_eV": 3.54, "below_conduction_band_eV": 3.03}], "formation_energy_with_fermi_level_at_valence_band_top_eV": {"+1": 3.25, "0": 4.34, "-1": 8.3, "-2": 11.41}, "formation_energy_with_fermi_level_in_mid_gap_eV": 4.34, "growth_for_these_energies": {"favours_the_defect": "most", "chemical_potentials_from_elements_at_0_K_eV": {"O": -1.1}, "in_equilibrium_with": ["the phases into which the crystal would decompose, in its place", "O₂ gas at 1000 K and 1 bar"]}, "opposite_growth": {"chemical_potentials_from_elements_at_0_K_eV": {"O": -5.42}, "in_equilibrium_with": ["the phases into which the crystal would decompose, in its place", "solid Sc₃AlO₆ from Alexandria", "solid ScAl₃ from the Materials Project"], "adds_to_formation_energy_eV": 4.32}, "unpaired_electrons": {"+1": 1, "0": 0, "-2": 0}, "capture_of_a_carrier": {"charge_before": -1, "captures": "electron", "zero_phonon_line_eV": 3.46, "relaxation_energy_eV": 1.83, "mean_phonon_energy_meV": 76, "huang_rhys_factor": 24.0, "classical_barrier_to_nonradiative_capture_eV": 0.36, "emission_peak_if_radiative_eV": 1.62, "emission_width_at_300_K_eV": 0.93}}, "ground_state": {"method": "r²SCAN", "program": "our DFT code", "energy_above_hull_meV_per_atom": 15, "magnetic_order": "none"}, "notes_on_the_results": {"notes": ["Aligned by the mean electrostatic potential, HSE06's valence-band top lies 0.77 eV below r²SCAN's, and its conduction-band bottom 0.59 eV above r²SCAN's, whose gap is 5.22 eV with the supercell's settings. Unless it is said below, a deep level stays put while those edges move, so its depth changes by that edge's shift.", "The level (0/−2) takes more than one electron at once (negative U), and there the charge −1 lies 0.42 eV higher.", "At a charge of −2, it has 2 Al at 1.90 to 1.94 Å, 2 Sc at 1.95 to 2.05 Å and 3 O at 2.13 to 2.16 Å, and 2 O atoms have moved 0.6 to 0.7 Å away from it. At a charge of 0, it has 1 O at 1.43 Å. At a charge of +1, with one unpaired electron and 58% of the atoms' spin on two O, it has 1 O at 1.34 Å, and one O atom has moved 0.7 Å away from it. At a charge of +2, it has 1 O at 1.36 Å.", "These energies put the crystal 15 meV per atom above its competing phases of other formulas, which is within the functional's error, so it is taken as level with them, which narrows the chemical potentials' range or fixes them. From its element at 0 K, whatever else that would form, it costs 1.10 eV less.", "At a charge of −1 the defect can capture an electron from the conduction-band bottom, which frees 3.46 eV. The atoms then move, by 3.1 amu^½ Å in mass-weighted distance, and give 1.83 eV to phonons, so the emission peaks at 1.62 eV. Of that relaxation, 0.43 eV is the correction for the cell's size, mostly for the ions' polarisation beyond it. The motion and its forces are only those within the cell. By the forces that set off that motion, the phonons' mean energy is 76 meV, and so the Huang–Rhys factor is 24. That makes the band 0.88 eV wide at half its height in the cold, and 0.93 eV at 300 K. The two states' parabolas cross 0.36 eV up, which is the classical barrier to capture without light. Any error in HSE06's gap passes into these energies. This capture is at the level (−1/−2), 3.12 eV above the valence-band top and 3.46 eV below the conduction-band bottom. That isn't among the levels above, since the state at a charge of −1 misses being stable by 0.42 eV where it comes nearest. In that state, with one unpaired electron and 84% of the atoms' spin on two O, it has 2 Al at 1.81 to 2.15 Å, 2 O at 1.89 to 2.11 Å and 2 Sc at 2.02 to 2.21 Å, and one O atom has moved 0.8 Å away from it. Stiff modes rule the phonons' mean energy, so the Huang–Rhys factor is a lower bound. The electron is taken from its band's edge, though by this method it first traps itself in this crystal, by 0.58 eV, which would lower the zero-phonon line by as much. In our tests in GaN, this method's emission peaks were 0.15 to 0.9 eV too low.", "At a charge of +2, but for the move of the valence-band top to HSE06's, holes are bound hardly more deeply than in the perfect crystal, if at all, and may lie on the host. So that charge isn't counted. Whether a charge more positive than +1 is stable isn't known, since that turns on an energy that this method can't give.", "These numbers aren't settled, and are only for information. With the Fermi level at the valence-band top, the formation energy came out at 3.19 eV at a charge of +2. Counted from the valence-band top, the runs put the level (+2/+1) at 0.06 eV.", "O₂ is taken as no richer than at 1000 K and 1 bar, and all else is at 0 K. With the Fermi level less than 0.87 eV below the conduction-band bottom its energy is below zero, so it would form until it had pushed the Fermi level back."]}, "run_times": {"this_property": ["Our DFT code, r²SCAN single point (20 atoms, 72 k-points): 7 s on 4 vCPUs (AMD EPYC).", "Our DFT code, HSE06 single point with band energies (20 atoms, 36 k-points, bands at 4 k-points): 47 s on 16 vCPUs (AMD EPYC).", "Our DFT code, r²SCAN single point with band energies (20 atoms, 96 k-points, bands at 4 k-points): 13 s on 4 vCPUs (AMD EPYC).", "Our DFT code, r²SCAN DFPT Γ-point phonons, permittivity and Born charges with their ground state (20 atoms, 72 k-points, further k-points of its own for the field's response): 28 s on 16 vCPUs (AMD EPYC).", "pydefect, finite-size charge corrections, 26 runs: 2 to 3 s each on 4 vCPUs, summing to 56 s.", "Its runs, timed or not, include those on the perfect crystal, and any on an element, but not those behind its hull of competing phases."]}}